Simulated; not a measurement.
{"formula": "Na2Pb3Cl8", "space_group": "C2/m", "property": "orbital make-up of the electronic states", "method": {"name": "r²SCAN+rVV10, with Löwdin's projections of the states", "program": "our DFT code", "known_error": "In our tests on 61 crystals, our DFT code and VASP agreed within 0.05 eV on a centre and 1 point on a share nine times in ten, but another choice of orbitals often changes a share by 10 to 60% of itself, and typically moves a centre by 0.1 eV, or by 0.3 for an early metal's d and 0.7 for a metal's p."}, "notes": ["Our DFT code projects the states on free atoms' orbitals, made orthogonal by Löwdin's method, and our own script averages over energy, so counts and shares are approximate.", "A shell's centre is the mean energy of the middle 80% of its filled states, over all its element's atoms, and its marks are the means around their 10% and 90% points. Its count includes its share of the bonds, so a formally empty shell has one too.", "Energies are from the valence-band top, and states are counted down to −17 eV. A shell may have gaps between its marks, so its centre is a mean and needn't be a level. Weight in a distant band can pull a mark far out, and the centre too.", "The shares of the highest filled and the lowest empty state are means over any states that are degenerate with them. Those within 0.3 eV can differ, since a flatter band nearby can outweigh that state.", "The rest of the states lies in shells that aren't named, such as most elements' outer s, or in no orbital, as between the atoms. Most metals' empty p shells aren't projected on, so their neighbours' counts and shares take in part of that weight.", "These states are calculated without spin–orbit coupling, which would split Pb 6p.", "The remaining notes are on the crystal's structure and ground state.", "Without spin–orbit coupling, the gap in r²SCAN+rVV10 of a halide of Tl or Pb is typically about 10% too narrow.", "With spin–orbit coupling a gap in r²SCAN+rVV10 is usually too narrow, so it needn't be nearer the real one than the gap without."], "caution": "The crystal's structure or ground state is in some doubt; see the notes after the results.", "structure": {"cell": {"a": 12.776, "b": 8.362, "c": 7.131, "beta": 91.79}, "sites": [["Na", "4i", 0.2843, 0, 0.9933], ["Pb", "2a", 0, 0, 0], ["Pb", "4h", 0, 0.2524, 0.5], ["Cl", "4i", 0.1357, 0, 0.3271], ["Cl", "4i", 0.3875, 0, 0.664], ["Cl", "8j", 0.136, 0.231, 0.8343]], "relaxed_in": "r²SCAN+rVV10", "starting_structure": "a calculated one from the Alexandria database"}, "values": {"filled_shells": {"Pb 6s": {"electrons_per_atom": 2.0, "centre_eV": -5.84, "lower_mark_eV": -7.5, "upper_mark_eV": -0.3}, "Pb 6p": {"electrons_per_atom": 1.3, "centre_eV": null, "lower_mark_eV": null, "upper_mark_eV": -2.0}, "Cl 3p": {"electrons_per_atom": 5.5, "centre_eV": -1.77, "lower_mark_eV": -3.1, "upper_mark_eV": -0.7}}, "shares_within_0.3_eV_of_the_valence_band_top_percent": {"Cl 3p": 78, "Pb 6s": 20, "the rest": 1}, "shares_within_0.3_eV_of_the_conduction_band_bottom_percent": {"Pb 6p": 76, "Cl 3p": 7, "the rest": 17}, "shares_of_the_highest_filled_state_percent": {"Cl 3p": 79, "Pb 6s": 20, "the rest": 1}, "shares_of_the_lowest_empty_state_percent": {"Pb 6p": 74, "Cl 3p": 4, "the rest": 22}}, "ground_state": {"method": "r²SCAN+rVV10", "program": "our DFT code", "energy_above_hull_meV_per_atom": 86, "magnetic_order": "none"}, "notes_on_the_results": {"notes": ["Part of Pb 6p lies far down, among the s bands, which pull its lower mark down to −14.1 eV, and can pull its centre too, which comes out at −4.29 eV, so neither is given as a value.", "The remaining notes are on the crystal's structure and ground state.", "The crystal's relaxation moved far from the starting structure."]}, "run_times": {"this_property": ["Our DFT code, r²SCAN+rVV10 single point with density of states (13 atoms, 4×4×4 k-mesh, 8×8×8 k-mesh for the density of states): 35 s on 16 vCPUs (Intel Xeon)."]}}